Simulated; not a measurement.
{"formula": "Cu2ZnSiSe4", "space_group": "Pmn2_1", "property": "elastic stiffness", "method": {"name": "r²SCAN, from the stresses under strains of about 1% with the atoms relaxed, at 0 K", "program": "dft", "known_error": "In our tests of r²SCAN on semiconductors and insulators without moments, the bulk modulus was typically 6% from the measured one (167 crystals), and the shear modulus 4%, mostly too high (57)."}, "notes": ["The constants are the independent ones, in Voigt's notation, with x along a and y in the plane of a and b.", "The first three moduli are a polycrystal's, as Hill's means of Reuss's and Voigt's bounds, and they give the sound speeds and the Debye temperature. The hydrostatic bulk modulus is a single crystal's, in the limit of zero pressure. The minimum conductivity is Cahill's estimate of what vibrations alone would carry in the same solid fully disordered, at high temperature, and isn't the crystal's.", "An elastically stable crystal can still have unstable vibrations.", "The remaining notes are on the crystal's structure and ground state.", "r²SCAN puts Cu's and Ag's filled d levels too high, so such a compound's gap is typically 0.6 to 1.1 eV too narrow, and can close."], "structure": {"cell": {"a": 7.738, "b": 6.772, "c": 6.452}, "sites": [["Cu", "4b", 0.2478, 0.1732, 0], ["Zn", "2a", 0, 0.3484, 0.4899], ["Si", "2a", 0, 0.6688, 0.99], ["Se", "2a", 0, 0.3494, 0.8726], ["Se", "2a", 0, 0.6813, 0.3472], ["Se", "4b", 0.2399, 0.8369, 0.8704]], "relaxed_in": "r²SCAN", "starting_structure": "a calculated one from the Materials Project"}, "values": {"bulk_modulus_GPa": 70.6, "shear_modulus_GPa": 31.4, "young_modulus_GPa": 81.9, "poisson_ratio": 0.31, "elastically_stable": true, "elastic_constants_GPa": {"C11": 112, "C12": 53.0, "C13": 40.1, "C22": 112, "C23": 41.3, "C33": 144, "C44": 27.0, "C55": 26.4, "C66": 29.4}, "density_g_per_cm3": 5.27, "hydrostatic_bulk_modulus_GPa": 70.5, "bulk_modulus_bounds_GPa": [70.5, 70.8], "shear_modulus_bounds_GPa": [30.6, 32.1], "universal_anisotropy_index": 0.26, "bulk_over_shear_modulus": 2.25, "young_moduli_along_x_y_z_GPa": [83.8, 83.4, 124], "linear_compressibilities_along_x_y_z_per_TPa": [5.09, 4.99, 4.1], "longitudinal_sound_speed_km_per_s": 4.62, "transverse_sound_speed_km_per_s": 2.44, "mean_sound_speed_km_per_s": 2.73, "debye_temperature_K": 294, "minimum_lattice_thermal_conductivity_W_per_m_K": 0.69}, "measured": ["Measured: density 5.22 g/cm³ (orthorhombic wurtz-stannite, observed).", "Measured: density 5.25 g/cm³ (orthorhombic, calculated from lattice parameters)."], "ground_state": {"method": "r²SCAN", "program": "dft", "energy_above_hull_meV_per_atom": 4, "magnetic_order": "none"}, "run_times": {"this_property": ["r²SCAN relaxation in a fixed cell for the elastic constants, 7 runs (16 atoms, 160 k-points): from 1.8 min to 4.5 min (both of those: 5 steps) on 16 vCPUs, summing to 16 min."]}}